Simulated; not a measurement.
{"formula": "YbAuBi", "space_group": "P6_3mc", "property": "Bader charges", "method": {"name": "r²SCAN+rVV10, with Bader's analysis of the density", "program": "our DFT code", "known_error": "In our tests on over 100 crystals, our DFT code's and VASP's mean charges of an element differed by 0.01 e in the median, and by about 0.3 e at most, in perchlorates, where our DFT code's match a calculation with all the electrons."}, "notes": ["A Bader charge is not an oxidation state: in a salt it's usually smaller, and in an alloy it also counts how the atoms share the space.", "Our own script averages the atoms' charges, and gives any maximum of the density on a bond between two like atoms of a non-metal or metalloid to those atoms.", "Electrons between the atoms, as in an electride, count as an atom's unless the density has a maximum there.", "The values leave out spin–orbit coupling.", "The remaining notes are on the crystal's structure and ground state.", "A real form can lie above another if it is made at high pressure or temperature. DFT can also misrank two forms, as r²SCAN puts rutile above anatase, and hcp Co above bcc.", "r²SCAN binds trivalent Yb too weakly, by about 0.6 eV for each Yb atom beyond its usual error, and divalent YbCl₂ by 0.4, in our tests against measurement."], "caution": "The crystal's structure or ground state is in some doubt; see the notes after the results.", "values": {"mean_charges_e": {"Yb": 1.39, "Au": -1.0, "Bi": -0.39}, "mean_basin_volumes_Å3": {"Yb": 17.6, "Au": 27.7, "Bi": 30.6}}, "structure": {"cell": {"a": 4.769, "c": 7.71}, "sites": [["Yb", "2a", 0, 0, 0], ["Au", "2b", "1/3", "2/3", 0.1679], ["Bi", "2b", "1/3", "2/3", 0.7754]], "relaxed_in": "r²SCAN+rVV10", "starting_structure": "a calculated one from the Materials Project"}, "ground_state": {"method": "r²SCAN+rVV10", "program": "our DFT code", "energy_above_hull_meV_per_atom": 56, "magnetic_order": "none"}, "notes_on_the_results": {"notes": ["The remaining notes are on the crystal's structure and ground state.", "The crystal lies 56 meV per atom above another structure of this formula, one from our own calculations in space group F-43m.", "r²SCAN puts ytterbium's filled 4f states too high, which often closes a gap. In that functional the crystal's electrons nearly fill whole bands, so the real one may well be a semiconductor.", "Spin–orbit coupling takes the ground state's density of states at the Fermi level from 0.25 to 0.41 per eV per atom."]}, "run_times": {"this_property": ["Our DFT code, r²SCAN+rVV10 single point with Bader charges (6 atoms, 847 k-points): 33 s on 4 vCPUs (AMD EPYC)."]}}